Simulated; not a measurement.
{"formula": "KNa5P2", "space_group": "Immm", "property": "spin–orbit splittings at the band edges", "method": {"name": "r²SCAN with spin–orbit coupling", "program": "dft", "known_error": "In our tests on 11 semiconductors with no atom heavier than tellurium, r²SCAN's split-off energies were typically 5% under the measured ones (in Carrier and Wei, arXiv:cond-mat/0403409), while its gaps are usually too narrow, and its spin splittings have had only one test against measurement (Sakano et al., arXiv:1205.3005)."}, "notes": ["The bands, and so the gap, were made self-consistent with spin–orbit coupling, with no atom moved.", "The crystal has an inversion, which with time reversal keeps every level twofold, so no band's spins are split."], "caution": "The crystal's structure or ground state is in some doubt; see the notes after the results.", "values": {"r²SCAN_gap_without_the_coupling_eV": 0.32, "r²SCAN_gap_with_the_coupling_eV": 0.32, "valence_top_at": "Γ", "conduction_bottom_at": "Γ", "valence_spin_splitting_meV": 0, "valence_spin_splitting_coefficient_α_eV_Å": 0, "conduction_spin_splitting_meV": 0, "conduction_spin_splitting_coefficient_α_eV_Å": 0}, "structure": {"cell": {"a": 4.822, "b": 8.737, "c": 10.917}, "sites": [["K", "2a", 0, 0, 0], ["Na", "2d", 0.5, 0, 0.5], ["Na", "8l", 0, 0.1762, 0.3025], ["P", "4j", 0.5, 0, 0.2489]], "relaxed_in": "r²SCAN+rVV10", "starting_structure": "a calculated one from the Alexandria database"}, "ground_state": {"method": "r²SCAN+rVV10", "program": "dft", "energy_above_hull_meV_per_atom": 63, "magnetic_order": "none"}, "notes_on_the_results": {"notes": ["Without the coupling, the valence edge at Γ has three levels within 276 meV. With it, the second pair of levels there lies 163 meV lower than the first, and the third 278 meV lower. The closest fit to one threefold level has a split-off energy of 18 meV. That doesn't count as a value, since unrelated levels can fit so small an energy by chance.", "Without the coupling, the conduction edge isn't a threefold level that lies clear of the other bands, so it gets no split-off energy.", "The remaining notes are on the crystal's structure and ground state.", "In r²SCAN+rVV10, a gap as narrow as this crystal's is often half the real one, or less."]}, "run_times": {"this_property": ["r²SCAN single point, 2 runs (8 atoms): 7 s (45 k-points) and 17 s (192 k-points) on 4 vCPUs (Intel Xeon).", "r²SCAN single point with band energies (8 atoms, 135 k-points, bands at 117 k-points): 11 s on 16 vCPUs (Intel Xeon).", "r²SCAN single point with band energies (8 atoms, 135 k-points, bands at 11 k-points): 6 s on 4 vCPUs (Intel Xeon).", "r²SCAN+SOC single point with band energies (8 atoms, 72 k-points, with a search for the band edges over many further k-points): 7 s on 16 vCPUs (Intel Xeon).", "Together these used 6.8 vCPU-minutes."]}}